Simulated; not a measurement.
{"formula": "Mg5Zn", "space_group": "P4/mmm", "property": "surface energy and work function", "of": {"face": "(1 0 0)", "terminations": ["Mg (out of 3 Mg), with Mg2Zn at 1.59 Å beneath it as cut", "2 Mg (out of 3 Mg), with Mg2Zn at 1.59 Å beneath it as cut"]}, "method": {"name": "r²SCAN on a slab", "program": "dft", "known_error": "In our r²SCAN tests, work functions were 0.2 eV too low on average and up to 0.7 (37 faces of 16 crystals), and five elements' mean surface energies within 21% of measurement; compounds' are untested."}, "notes": ["The surface stress is rough: in our test on one face of a metal, it went from 0.8 to 1.9 N/m with the mesh and the thickness.", "The cut shares one plane's atoms unevenly between the two sides, and a face that ends in a whole plane can have very different values.", "The cut breaks 33.0 Mg–Mg (3.16 to 3.18 Å), 10.1 Mg–Zn (2.84 Å) and 2.5 Zn–Zn (3.18 Å) bonds per nm², for the two new faces together.", "The slab's two sides differ, so its energy and stress are their means, and any pair of numbers is in the order of the terminations.", "The slab is bare and stoichiometric. A learned potential (PET-OMat) chose its cut and starting positions, from which r²SCAN relaxed it, with its middle held. A reconstruction may have been missed, and no other thickness was tried."], "structure": {"cell": {"a": 3.18, "c": 12.398}, "sites": [["Mg", "1a", 0, 0, 0], ["Mg", "2g", 0, 0, 0.3603], ["Mg", "2h", 0.5, 0.5, 0.1789], ["Zn", "1d", 0.5, 0.5, 0.5]], "relaxed_in": "r²SCAN", "starting_structure": "a calculated one from the Alexandria database", "slab": {"atoms": 30, "thickness_A": 15.9, "surface_cell": {"a": 3.18, "b": 12.4, "gamma": 90.0}}}, "values": {"mean_surface_energy_J_per_m2": 0.82, "work_function_eV": [3.77, 3.69], "mean_tensile_surface_stress_averaged_over_directions_N_per_m": 1.0, "outer_atoms_move_out_from_slab_middle_A": [{"Mg": -0.08}, {"Mg": -0.06}]}, "ground_state": {"method": "r²SCAN", "program": "dft", "energy_above_hull_meV_per_atom": 32, "magnetic_order": "none"}, "notes_on_the_results": {"notes": ["Another cut of this face gives 0.86 J/m², as the mean of its two sides.", "Another cut of this face gives 0.81 J/m²."]}, "run_times": {"this_property": ["The learned potential PET-OMat, first guess at the structure, which DFT may not use (6 atoms): 10 s on 4 vCPUs (AMD EPYC).", "The learned potential PET-OMat, screening and relaxations of candidate slabs, 3 runs (at most 112 atoms): from 19 s (1 face) to 2.9 min (14 faces) on 16 vCPUs, summing to 4.6 min.", "r²SCAN relaxation in a fixed cell, 4 runs (cell with vacuum): from 54 s (30 atoms, 36 k-points, 4 steps) to 78 s (60 atoms, 24 k-points, 4 steps) on 16 vCPUs (Intel Xeon), summing to 4.3 min.", "r²SCAN relaxation in a fixed cell, 2 runs (6 atoms, 144 k-points, cell with vacuum, 4 steps): 18 s each on 4 vCPUs (Intel Xeon).", "r²SCAN single point, 5 runs: from 31 s (12 atoms, 1,071 k-points) to 79 s (30 atoms, 85 k-points, cell with vacuum) on 16 vCPUs, summing to 4.7 min.", "r²SCAN single point, 5 runs (6 atoms): from 16 s (289 k-points, cell with vacuum) to 32 s (1,768 k-points) on 4 vCPUs (Intel Xeon), summing to 1.8 min.", "Together these used 3.8 vCPU-hours.", "These runs were for 6 cuts of its faces together."]}}